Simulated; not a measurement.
{"film": "amorphous In–Zn oxide (In:Zn = 1:1)", "defect": "two H in an oxygen vacancy", "method": "Plane-wave PAW DFT in VASP 6.6.1, with the potentials In_d, Ga_d_GW, Zn, O and H, at 450 eV, in a periodic amorphous cell of about 72 metal atoms, made self-consistent at the one k-point (¼, ¼, ¼). Each run begins with a rough one in PBEsol, which in a charged cell gives a BRMIX warning, as it starts from neutral atoms. Every run is a single point at a structure that r²SCAN relaxed in our DFT code, in a cell that a learned potential had quenched. A defect's structure is a minimum from a search about one site. It needn't be the lowest there, nor its charge the stable one. The cell has one defect for about 100 O, and a uniform background cancels any charge. Its O are matched to the perfect film's by the least movement, which also names any vacant site, and a distance from the defect is from the nearest of that site and its H. r²SCAN and LAK are meta-GGAs, and HSE06 is a screened hybrid. A shift is a core electron's binding energy, as XPS sees it, less its element's mean in the perfect cell. An initial-state shift has no hole, and is that of the depth of r²SCAN's 1s level, for the metals too. A shift with the hole comes from the cost in total energy of taking an electron from one atom's O 1s, In 3d, Ga 2p or Zn 2p shell and out of the cell, while the valence electrons relax, without spin, and the atoms and the other core electrons are held. That cost less the 1s level's depth is set against its mean over eight O, or two atoms of that metal, drawn at random from the perfect cell, and the difference is added to the initial-state shift. A defect's cell is aligned with the perfect one on the levels of the half of the atoms that lie furthest from the defect. The atoms described are any hydroxyl's O, the nearest metal to any H on metal and, where electrons are trapped, the nearby metal or pair of metals whose spheres gain most s electrons in r²SCAN. Beside an H, those must also match the metals that hold the electrons in our DFT code. If that leaves no O or no metal, the most changed one is added, which is that within 4 Å whose 1s level the defect moves most, up or down. In, Ga and Zn count as bonded to O within 2.65, 2.35 and 2.5 Å, and to H within 2.45, 2.2 and 2.25, and H to O within 1.3.", "film's_making": "The film is modelled by 7 cubic, periodic and stoichiometric cells of 162 atoms, with no surface and no hydrogen of their own. A learned potential cooled each from a melt, at 10 K/ps from 1,900 to 700 K, at no pressure. 5 more of this film's cells were dropped for beginning to crystallise. r²SCAN relaxed the cells to zero pressure, though a cube keeps a shear stress of about 1 GPa, and aged them: it put a vacancy (neutral, and +2) or a proton at each O, or a hydride beside each metal atom, relaxed, undid that and relaxed again, and kept any form that was over 0.04 eV lower with no O–O or metal–metal bond. A wider search can still find lower ones. A sputtered or ALD film isn't made so, and its structure may differ.", "known_errors": "An initial-state shift can have the wrong sign beside a defect: in our first 450 or so defects, r²SCAN's hole added 0.4 to 1.0 eV at a hydroxyl, and took 0.3 to 1.0 eV from a metal with trapped electrons, 0.2 ± 0.1 from a hydride's metal and 0.1 ± 0.2 from an O beside a vacancy. Beside a charged defect that was alone, with no free carriers, the shifts would be roughly 0.2 eV higher for each positive charge and lower for each negative one, which can be 100% of them, and that isn't added. The few drawn atoms leave the zero of the shifts with a hole unsure by about 0.04 eV, or 8% of a shift of 0.5 eV. In five defects' cells, a cutoff of 600 eV or four k-points moved r²SCAN's shifts by at most 0.01 eV, or 2% of their mean size. Between gases, such shifts were within about 5% of those of PySCF with all electrons, though each metal had only two or three gases. No larger cell was tried, and no second code has repeated a film.", "lab_check": "Against hydroxyls' measured O 1s shifts in eight crystalline hydroxides and oxyhydroxides, r²SCAN's were 14% (0.16 eV) off on average, mostly too small, which passes our bar of 25%. LAK's and HSE06's were 12% off. In amorphous InGaZnO₄, ZnGa₂O₄ and ZnAl₂O₄, seven separations of O 1s from a metal's line, less the same in that metal's own oxide, were 92% (0.23 eV) off in r²SCAN, which misses that bar, though the sources themselves scatter by 0.1 to 0.3 eV. The shifts of metal–metal bonds in GaSe and InSe had the right sign and were 33% too small, but are too few for a test. No shift at a vacancy or a hydride was checked.", "series": "XPS shifts: pairs of H in oxygen vacancies in amorphous In–Zn oxide (In:Zn = 1:1)", "cell": {"name": "cell 5, site 97", "atoms_with_no_defect": "In36 Zn36 O90", "side_Å": 12.79, "film's_density_g/cm³": 6.32}, "charge": "0", "hydrogen_is": "two H on metals", "metals_about_the_vacant_site_in_the_perfect_film": "In2Zn2", "atoms_within_4_Å_of_the_defect_or_described_below,_by_their_numbers_in_this_cell,_xyz_in_Å": "the vacant site: 0.11 0.90 -1.70; H 161: 0.00 0.00 0.00; H 162: -0.02 1.15 -2.04; Zn 47: -0.88 1.03 -3.41; In 18: 1.53 -1.04 -0.39; In 23: -1.74 -1.06 0.37; In 11: -0.43 2.43 -0.40; Zn 44: 1.46 2.40 -3.11; O 160: 0.23 -2.49 0.29; O 134: -2.18 1.28 0.08; O 130: 1.41 3.26 -1.37; O 127: -1.70 3.26 -1.89; O 84: 0.97 2.18 1.32; O 133: -0.07 2.68 -4.38; O 148: 2.47 0.82 -3.48; O 122: 2.82 0.58 -0.49; O 121: -2.08 -1.11 -1.76; O 153: 1.62 -0.85 2.34; O 81: 1.25 -1.76 -2.47; O 88: -0.40 -0.54 -4.54; O 141: -1.45 -1.24 2.44; O 140: -2.83 0.96 -3.78; In 19: -3.53 0.68 -1.72; In 16: 0.40 -2.64 2.42; In 21: -0.87 -2.28 -3.20; In 0: 2.78 2.61 0.15; In 29: -1.02 4.37 -3.53; In 6: 1.86 1.11 3.01; In 28: 1.75 -1.01 -4.53", "about_this_form": ["This form is a minimum in r²SCAN, but not in HSE06. Relaxing it in HSE06 in our DFT code led to another structure, with a move of 0.6 Å. All values here, HSE06's included, are at r²SCAN's structure."], "atoms": [{"line": "O 1s of atom 160", "is": "the most changed O within 4 Å", "neighbours_(and_how_many_O_each_metal_has)": "In at 2.07 Å (4 O), In at 2.08 Å (5 O), In at 2.14 Å (6 O), In at 2.43 Å (6 O)", "from_the_defect_Å": 2.52, "in_the_perfect_film": "In at 2.09 Å (4 O), In at 2.20 Å (6 O), In at 2.30 Å (6 O), In at 2.33 Å (6 O)", "moved_from_there_Å": 0.44, "initial-state_shift_in_r²SCAN_eV": -0.21, "of_which_the_change_from_the_perfect_film_eV": -0.72, "shift_with_the_hole_eV": {"r²SCAN": -0.19, "LAK": -0.19, "HSE06": -0.18}}, {"line": "In 3d of atom 18", "is": "the nearest metal to an H on metal", "neighbours": "O at 2.07, 2.07, 2.22 and 2.33 Å; H at 1.89 Å; nearest metal Zn at 3.08 Å", "from_the_defect_Å": 1.89, "in_the_perfect_film": "O at 2.06, 2.08, 2.09 and 2.09 Å; nearest metal Zn at 3.18 Å", "moved_from_there_Å": 0.72, "initial-state_shift_in_r²SCAN_eV": 0.17, "of_which_the_change_from_the_perfect_film_eV": -0.23, "shift_with_the_hole_eV": {"r²SCAN": 0.06, "LAK": 0.02, "HSE06": 0.06}}, {"line": "Zn 2p of atom 47", "is": "the nearest metal to an H on metal", "neighbours": "O at 1.98, 1.99 and 2.08 Å; H at 1.62 Å; nearest metal Zn at 2.73 Å", "from_the_defect_Å": 1.62, "in_the_perfect_film": "O at 1.96, 1.98, 2.00 and 2.08 Å; nearest metal Zn at 2.71 Å", "moved_from_there_Å": 0.15, "initial-state_shift_in_r²SCAN_eV": 0.51, "of_which_the_change_from_the_perfect_film_eV": 0.49, "shift_with_the_hole_eV": {"r²SCAN": 0.14, "LAK": 0.16, "HSE06": 0.11}}], "other_atoms_within_4_Å": {"columns": "the atom (and its neighbours), its distance from the defect in Å, its initial-state shift in r²SCAN, and the change in that from the perfect film, in eV", "rows": ["In 23 (6 O and 1 H, was 6 O) 2.07 -0.04 -0.02", "In 11 (5 O and 1 H, was 6 O) 2.08 0.29 0.36", "Zn 44 (4 O and 1 H, was 5 O) 2.21 0.33 0.18", "O 134 (In4) 2.53 0.23 -0.09", "O 130 (In3Zn) 2.63 0.35 0.17", "O 127 (In2Zn) 2.70 -0.52 -0.16", "O 84 (In4) 2.73 -0.04 -0.13", "O 133 (In2Zn3, was In2Zn2) 2.80 0.26 0.04", "O 148 (In3Zn) 2.89 -0.02 0.00", "O 122 (In3Zn) 2.92 0.07 -0.17", "O 121 (In4) 2.95 -0.24 -0.06", "O 153 (In2Zn, was In2Zn2) 2.97 -0.31 -0.20", "O 81 (In3Zn) 2.99 0.08 -0.26", "O 88 (In3Zn) 3.04 0.07 0.00", "O 141 (In2Zn2) 3.09 -0.15 -0.07", "O 140 (In3Zn) 3.31 0.17 0.02", "In 19 (6 O) 3.55 0.35 -0.15", "In 16 (6 O) 3.60 -0.49 -0.21", "In 21 (6 O) 3.65 -0.15 -0.05", "In 0 (6 O) 3.68 -0.10 -0.07", "In 29 (5 O) 3.68 -0.26 -0.09", "In 6 (6 O) 3.70 -0.15 -0.03", "In 28 (6 O) 3.75 0.26 0.03"]}, "initial-state_shifts_in_r²SCAN_of_the_cell's_89_O": {"mean_change_from_the_perfect_film_of_the_14_within_4_Å_eV": -0.12, "greatest_eV": {"here": 0.47, "at_the_same_sites_in_the_perfect_film": 0.54}, "number_over_+0.8_eV": {"here": 0, "at_the_same_sites_in_the_perfect_film": 0}}, "mean_seconds_for_one_hole_on_16_vCPUs,_with_the_last_two_starting_from_r²SCAN's_orbitals": {"the start in PBEsol": 200, "r²SCAN": 453, "LAK": 439, "HSE06": 2191}, "run_times": ["r²SCAN ground state, with core levels and field gradients, in VASP, 2 runs (162 to 163 atoms): 438 to 1,143 s each on 16 vCPUs (AMD EPYC).", "single points with a core hole in r²SCAN, then LAK, then HSE06, in VASP, 3 runs (163 atoms): 2,497 to 4,749 s each on 16 vCPUs (AMD EPYC, Intel Xeon).", "LAK ground state, with core levels and field gradients, in VASP (163 atoms): 1,119 s on 16 vCPUs (AMD EPYC).", "HSE06 ground state, with core levels and field gradients, in VASP (163 atoms): 2,165 s on 16 vCPUs (Intel Xeon)."]}